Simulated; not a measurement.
{"formula": "TlNbWO6", "space_group": "Imma", "property": "spin–orbit splittings at the band edges", "method": {"name": "r²SCAN with spin–orbit coupling", "program": "dft", "known_error": "In our tests on 11 semiconductors with no atom heavier than tellurium, r²SCAN's split-off energies were typically 5% under the measured ones (in Carrier and Wei, arXiv:cond-mat/0403409), while its gaps are usually too narrow, and its spin splittings have had only one test against measurement (Sakano et al., arXiv:1205.3005)."}, "notes": ["The bands, and so the gap, were made self-consistent with spin–orbit coupling, with no atom moved.", "The crystal has an inversion, which with time reversal keeps every level twofold, so no band's spins are split.", "Coordinates of k are in the reciprocal axes of the conventional cell.", "The remaining notes are on the crystal's structure and ground state.", "In a wide-gap oxide of Ti, V, Nb, Ta, Mo or W, the gap in r²SCAN is typically 0 to 15% below the measured edge of absorption, by our tests.", "With spin–orbit coupling a gap in r²SCAN is usually too narrow, so it needn't be nearer the real one than the gap without."], "caution": "Some of these results are doubtful; see the notes after them.", "structure": {"cell": {"a": 7.285, "b": 7.351, "c": 10.394}, "sites": [["Tl", "4e", 0, 0.25, 0.6651], ["Nb", "4a", 0, 0, 0], ["W", "4c", 0.25, 0.25, 0.25], ["O", "4e", 0, 0.25, 0.3071], ["O", "4e", 0, 0.25, 0.9333], ["O", "16j", 0.1892, 0.067, 0.1282]], "relaxed_in": "r²SCAN", "starting_structure": "a calculated one from the Alexandria database"}, "values": {"r²SCAN_gap_without_the_coupling_eV": 3.22, "r²SCAN_gap_with_the_coupling_eV": 3.1, "valence_top_at": "near k = (0.01, 0.67, 0)", "conduction_bottom_at": "Γ", "valence_spin_splitting_meV": 0, "valence_spin_splitting_coefficient_α_eV_Å": 0, "conduction_spin_splitting_meV": 0, "conduction_spin_splitting_coefficient_α_eV_Å": 0}, "ground_state": {"method": "r²SCAN", "program": "dft", "energy_above_hull_meV_per_atom": 24, "magnetic_order": "none"}, "notes_on_the_results": {"notes": ["Without the coupling, the conduction edge at Γ has three levels within 44 meV. With it, the second pair of levels there lies 62 meV higher than the first, and the third 224 meV higher. The closest fit to one threefold level has a split-off energy of 191 meV, with the reverse of the coupling's sign in p orbitals. That doesn't count as a value, since without the coupling another level lies only 244 meV beyond them, and may be among those pairs.", "Without the coupling, the valence edge isn't a threefold level that lies clear of the other bands, so it gets no split-off energy.", "The remaining notes are on the crystal's structure and ground state.", "The crystal lies 24 meV per atom above another structure of this formula, one from our own calculations in space group Ima2."]}, "run_times": {"this_property": ["r²SCAN+SOC single point with band energies (18 atoms, 45 k-points, with a search for the band edges over many further k-points): 24 s on 16 vCPUs (Intel Xeon)."]}}